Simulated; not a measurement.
{"formula": "TlCrGeTe3", "space_group": "P2_1/m", "property": "plasma frequency and Fermi velocity", "method": {"name": "r²SCAN+rVV10", "program": "The DFT code and BoltzTraP2 26.3.1", "known_error": "In our tests on 28 metals, its plasma frequencies missed the measured ones by 13% in the median and were mostly too high, most of all in the magnets Fe and FeSn, at 1.7 and 2.6 times the measured."}, "notes": ["BoltzTraP2 interpolated the bands from 426 irreducible k-points. The sums over the Fermi surface are at 300 K, without spin–orbit coupling. The plasma frequency is Drude's, unscreened. All electrons are taken to have one mean free path λ, which isn't calculated. Correlations that make electrons heavier are left out.", "These are the figures of the magnetic order that is given, and can change much with that order.", "The remaining notes are on the crystal's structure and ground state.", "r²SCAN+rVV10 can give a metal moments that are too large, or that the real one lacks, and can choose the wrong order."], "caution": "Some of these results are doubtful; see the notes after them.", "structure": {"cell": {"a": 8.637, "b": 4.024, "c": 10.622, "beta": 107.29}, "sites": [["Tl", "2e", 0.2252, 0.25, 0.2739], ["Cr", "2e", 0.6376, 0.25, 0.1575], ["Ge", "2e", 0.1176, 0.25, 0.5486], ["Te", "2e", 0.1306, 0.25, 0.8034], ["Te", "2e", 0.5917, 0.25, 0.893], ["Te", "2e", 0.6535, 0.25, 0.4243]], "relaxed_in": "r²SCAN+rVV10", "starting_structure": "a calculated one from the Open Quantum Materials Database"}, "values": {"plasma_frequency_eV": 0.5, "rms_fermi_velocity_1e5_m_per_s": 2.37, "resistivity_times_mean_free_path_1e-16_ohm_m2": 503, "lowest_plasma_frequency_eV": 0.41, "highest_plasma_frequency_eV": 0.59, "resistivity_times_mean_free_path_along_best_axis_1e-16_ohm_m2": 396, "resistivity_times_mean_free_path_along_worst_axis_1e-16_ohm_m2": 668, "spin_polarisation_of_current_percent": 99}, "ground_state": {"method": "r²SCAN+rVV10", "program": "dft", "energy_above_hull_meV_per_atom": 29, "magnetic_order": "ferromagnetic", "kind_of_order_is_decided_in_this_method": false}, "notes_on_the_results": {"notes": ["The plasma frequency is 0.59 eV along b, 0.49 at 19° from a and 0.41 at 19° from the normal to the ab plane, with a root mean square of 0.50.", "The resistivity times λ is 396 × 10⁻¹⁶ Ω m² along b, 515 at 18° from [10−1] and 668 at 5° from [101], with a harmonic mean of 503.", "The mean plasma frequency is 0.50 eV for the majority spin and 0.04 eV for the minority spin, which add in squares. In these sums the two spins have 0.05 and 0.00 states per eV and atom. With one relaxation time, the current's spin polarisation is 99%, in favour of the majority spin.", "In this method it has few carriers, whose number rests on a slight overlap of the bands, so these figures are only rough.", "The remaining notes are on the crystal's structure and ground state.", "The magnetic order is undecided, since the lowest states are too close to rank with confidence.", "The gap depends on the order: in r²SCAN+rVV10 and on the same k-points, another state, with opposed spins and no net moment, has a gap of 0.36 eV.", "The ground state's bands, in r²SCAN+rVV10, touch or overlap only slightly, and that functional can close a real gap.", "Spin–orbit coupling takes the ground state's density of states at the Fermi level from 0.05 to 0.10 per eV per atom."]}, "run_times": {"this_property": ["r²SCAN+rVV10 single point with band energies, 5 runs (12 atoms, 280 k-points, spin-polarised): from 19 s (bands at 63 k-points) to 88 s (bands at 320 k-points) on 16 vCPUs, summing to 4.6 min.", "BoltzTraP2, band interpolation and Boltzmann transport, 3 runs (12 atoms): from 2 s (8 bands, 63 irreducible k-points) to 3 s (9 bands, 426 irreducible k-points) on 4 vCPUs (Intel Xeon), summing to 7 s.", "Together these used 74 vCPU-minutes."]}}